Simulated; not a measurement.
{"formula": "SrCaMnTe3", "space_group": "Cmcm", "property": "lattice thermal conductivity", "of": {"temperature_K": 300}, "method": {"name": "harmonic phonons by finite displacements in r²SCAN+rVV10", "program": "Our DFT code for the forces and phonopy 4.13 for the interpolation, with our own scripts for the force constants and sums", "known_error": "In our tests of r²SCAN, 11 of 136 crystals with a measured structure had an imaginary mode, and in 7 crystals whose lowest mode was at 20i to 73i cm⁻¹, VASP's lay within 9 cm⁻¹ of it."}, "notes": ["Its magnetic state has less symmetry than its space group, as has any distortion that comes with it, which can split modes, and where it makes two kinds of one named point, the softer is listed.", "Wavevectors q are in the reciprocal axes of the conventional cell. After ≡ comes the shortest equivalent one.", "The values leave out spin–orbit coupling.", "The remaining notes are on the crystal's structure and ground state.", "Without a U, the gap in r²SCAN+rVV10 of a compound with moments on an open d shell can be several times too narrow.", "With spin–orbit coupling a gap in r²SCAN+rVV10 is usually too narrow, so it needn't be nearer the real one than the gap without.", "r²SCAN+rVV10 can choose the wrong magnetic order, or give one to a crystal that really has none."], "caution": "The crystal's structure or ground state is in some doubt; see the notes after the results.", "values": {"conductivity_W_per_m_K": null}, "structure": {"cell": {"a": 4.447, "b": 14.626, "c": 11.74}, "sites": [["Sr", "4c", 0, 0.2426, 0.25], ["Ca", "4a", 0, 0, 0], ["Mn", "4c", 0, 0.528, 0.25], ["Te", "4c", 0, 0.9175, 0.25], ["Te", "8f", 0, 0.3572, 0.5706]], "relaxed_in": "r²SCAN+rVV10", "starting_structure": "a calculated one from the Open Quantum Materials Database"}, "ground_state": {"method": "r²SCAN+rVV10", "program": "our DFT code", "energy_above_hull_meV_per_atom": 44, "magnetic_order": "antiferromagnetic"}, "notes_on_the_results": {"notes": ["No conductivity was calculated, since the Boltzmann equation needs every phonon to be real.", "There are imaginary modes at 1 of the 8 wavevectors that were calculated. The lowest calculated mode is 20i cm⁻¹ at the zone-boundary point q = (1, 0, 0) ≡ (0, 1, 0). It has 59% of its kinetic energy on Te and 29% on Sr, and moves the atoms mostly along c. Sr moves furthest. So the crystal would probably distort at 0 K, unless zero-point motion prevents it. Heat can make such a structure stable, which harmonic phonons can't show.", "The remaining notes are on the crystal's structure and ground state.", "The ground state's band edges weren't searched for again with spin–orbit coupling, so its gap with that may be too wide."]}, "run_times": {"this_property": ["Our DFT code, r²SCAN+rVV10 single point, 97 runs (spin-polarised): from 40 s (24 atoms, 32 k-points) to 2.2 min (48 atoms, 16 k-points) on 16 vCPUs (AMD EPYC), summing to 2.4 h.", "Our DFT code, PBEsol+U single point (24 atoms, 12 k-points, spin-polarised): 34 s on 4 vCPUs (AMD EPYC).", "Our DFT code, PBEsol+U single point (24 atoms, 60 k-points, spin-polarised): 23 s on 16 vCPUs (AMD EPYC).", "Our DFT code, PBEsol+U relaxation (24 atoms, 12 k-points, spin-polarised, 5 steps): 17 s on 16 vCPUs (AMD EPYC).", "Our DFT code, PBEsol+U single point with band energies, 3 runs (24 atoms, 60 k-points, spin-polarised): from 40 s (bands at 20 k-points) to 86 s (bands at 69 k-points) on 16 vCPUs (AMD EPYC), summing to 2.9 min.", "Our DFT code, PBEsol+U DFPT permittivity and Born charges with their ground state (24 atoms, 20 k-points, further k-points of its own for the field's response, spin-polarised): 5.3 min on 16 vCPUs (AMD EPYC).", "phonopy, phonon spectrum and thermal properties from given force constants (12 atoms): 6 s on 4 vCPUs (Intel Xeon).", "phonopy, phonon density of states from given force constants (12 atoms): 2 s on 4 vCPUs (Intel Xeon).", "Together these used 40 vCPU-hours."]}}